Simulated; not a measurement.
{"formula": "TaNbMoFe", "space_group": "F-43m", "property": "magnetic moments under pressure", "method": {"name": "r²SCAN, from cells of slightly less and more volume with the shape and atoms relaxed, at 0 K", "program": "dft", "known_error": "In our tests of r²SCAN on three strongly magnetic metals, the net moment's fall with pressure was within 12% of the measured one in two of them, but three times too small in YFe₂, and in 29 crystals whose d ln m/d ln V was 1 or more, another meta-GGA found no magnetic order in half, and typically differed by a factor of two in the rest."}, "notes": ["The values leave out spin–orbit coupling.", "The remaining notes are on the crystal's structure and ground state.", "r²SCAN puts the magnetic metals Cr, Fe and Co too low in energy beside many of their compounds, so one that has been made can seem unstable, most of all where that element is among its competing phases.", "r²SCAN can give a metal moments that are too large, or that the real one lacks, and can choose the wrong order."], "values": {"log_moment_slope_with_log_volume": 3.83, "hydrostatic_bulk_modulus_GPa": 204}, "structure": {"cell": {"a": 6.289}, "sites": [["Ta", "4a", 0, 0, 0], ["Nb", "4b", 0.5, 0.5, 0.5], ["Mo", "4c", 0.25, 0.25, 0.25], ["Fe", "4d", 0.75, 0.75, 0.75]], "relaxed_in": "r²SCAN", "starting_structure": "a calculated one from the Alexandria database"}, "ground_state": {"method": "r²SCAN", "program": "dft", "energy_above_hull_meV_per_atom": 79, "magnetic_order": "antiferromagnetic"}, "notes_on_the_results": {"notes": ["With 2% less and more volume (steps of 0.02 in ln V), and the shape and atoms relaxed, in the same magnetic order, the pressure changes by +4.28 and −3.88 GPa, which is a bulk modulus of 204 GPa.", "The integral of the spin density's size, which is 0.54 μB per atom, changes by −7.41% when squeezed and by +7.89% when stretched, so d ln m/d ln V is 3.83."]}, "run_times": {"this_property": ["r²SCAN relaxation in a fixed cell, 5 runs (8 atoms, 720 k-points, spin-polarised, 1 step): 24 to 39 s each on 16 vCPUs (Intel Xeon), summing to 2.7 min."]}}